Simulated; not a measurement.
{"formula": "Rb2Zn3O4", "space_group": "C2/c", "property": "band gap", "method": {"name": "HSE06, without phonons or spin–orbit coupling, but for the values that name the coupling", "program": "dft", "known_error": "In our tests on 31 oxides and halides of Zn, Cd, Ga, In, Ge, Sn or Sb, HSE06's gap was nearly always narrower than the measured one, by 0.55 eV on average."}, "values": {"band_gap_eV": 3.14, "gap_type": "direct", "valence_top_at": "Γ", "conduction_bottom_at": "Γ", "least_direct_gap_eV": 3.14, "band_gap_with_spin_orbit_eV": 3.14}, "structure": {"cell": {"a": 15.214, "b": 6.491, "c": 5.735, "beta": 101.25}, "sites": [["Rb", "8f", 0.1156, 0.1334, 0.5005], ["Zn", "4e", 0, 0.5162, 0.25], ["Zn", "8f", 0.1948, 0.3855, 0.0888], ["O", "8f", 0.0644, 0.3427, 0.0406], ["O", "8f", 0.2409, 0.3799, 0.7894]], "relaxed_in": "r²SCAN", "starting_structure": "a calculated one from the Materials Project"}, "ground_state": {"method": "r²SCAN", "program": "dft", "energy_above_hull_meV_per_atom": 0, "band_gap_eV": 2.03, "magnetic_order": "none"}, "notes_on_the_results": {"notes": ["Spin–orbit coupling doesn't change the gap in r²SCAN on this structure, and so is taken not to change HSE06's."]}, "run_times": {"this_property": ["HSE06 single point with band energies (18 atoms, 48 k-points, bands at 3 k-points): 30 s on 16 vCPUs (AMD EPYC).", "r²SCAN+SOC single point with band energies (18 atoms, 48 k-points, with a search for the band edges over many further k-points): 20 s on 16 vCPUs (AMD EPYC).", "Together these used 13 vCPU-minutes.", "Of these, the runs added for a study of the band edges with spin–orbit coupling (methods run: r²SCAN+SOC) used 5.3 vCPU-minutes.", "A calculation may also rest on runs that weren't added for it."]}}